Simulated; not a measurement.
{"formula": "Rb2CuCl4", "space_group": "Cmce", "property": "relaxed structure and ground state", "method": {"name": "vdW-DF3-opt2", "program": "VASP 6.6.1", "in_general": "The crystal is relaxed with density functional theory in VASP, a plane-wave PAW code, using vdW-DF3-opt2, a nonlocal van der Waals functional, with spin. DFT starts from a learned potential's guess (PET-MAD or PET-OMat) where that lies near the starting structure, and from the starting structure too where the guess goes far. A few collinear magnetic orders are tried wherever a moment survives, and the relaxation keeps the starting symmetry unless such an order lowers it. All this is at 0 K, for perfectly ordered crystals, without zero-point energy, spin–orbit coupling or a Hubbard U. VASP gives the energies, forces and stresses, and our own optimiser moves the atoms and the cell, with the stress corrected for the finite cutoff."}, "values": {"volume_Å3_per_atom": 27.32, "density_g_per_cm3": 3.27, "formation_energy_eV_per_atom": -1.549, "band_gap_eV": 0.27, "least_direct_gap_eV": 0.32, "magnetic_order": "antiferromagnetic", "net_spin_moment_μB_per_formula_unit": 0.0, "largest_atomic_spin_moment_μB": 0.42}, "structure": {"cell": {"a": 15.642, "b": 6.993, "c": 6.993}, "sites": [["Rb", "8d", 0.3602, 0, 0], ["Cu", "4a", 0, 0, 0], ["Cl", "8d", 0.1526, 0, 0], ["Cl", "8f", 0, 0.2322, 0.2322]], "relaxed_in": "vdW-DF3-opt2", "starting_structure": "a measured one from the Crystallography Open Database", "before_relaxation": {"space_group": "Cmce", "cell": {"a": 15.534, "b": 7.197, "c": 7.187}, "sites": [["Rb", "8d", 0.3584, 0, 0], ["Cu", "4a", 0, 0, 0], ["Cl", "8d", 0.1496, 0, 0], ["Cl", "8f", 0, 0.234, 0.232]]}}, "measured": ["Measured at an unlisted temperature: a = 15.534 Å, b = 7.197 Å and c = 7.187 Å (Witteveen et al., Materials Research Bulletin 9, 345, 1974; COD 1528214). The relaxed volume is 4.8% smaller. In the measured cell, the relaxed fractional coordinates put every atom within 0.05 Å of its measured place."], "notes_on_the_results": {"notes": ["Relaxed Rb₂CuCl₄: space group Cmce, 14 atoms in the primitive cell, 27.32 Å³ per atom, 3.27 g/cm³", "Neighbours: Rb has 9 Cl at 3.25 to 3.50 Å. Cu has 6 Cl (2 at 2.30, 2 at 2.39 and 2 at 2.65 Å) [CuCl₆ octahedron, uneven bonds]. Cl1 has 1 Cu at 2.39 Å and 5 Rb (1 at 3.25 and 4 at 3.50 Å). Cl2 has 2 Cu at 2.30 and 2.65 Å (180° apart) and 4 Rb (2 at 3.30 and 2 at 3.31 Å).", "Formation energy: −1.549 eV per atom, from bcc Rb (space group Im-3m), fcc Cu (space group Fm-3m) and Cl₂ molecules.", "Magnetism: antiferromagnetic, with no net moment. Spins are opposed in half of the Cu–Cu pairs at 4.94 Å and in half at 6.99 Å. The pairs that Cl bridges at over 140° are Cu–Cl–Cu at 4.94 Å (180°), half opposed. The moments within atomic spheres, whose radii are about 0.4 of each atom's shortest bond and so grow with it, are Cu ±0.42, Cl1 ±0.08, Cl2 ±0.07 μB.", "This is the lowest state found from nine collinear starts. On the structure relaxed from parallel spins, rougher runs with fewer k-points give the states these energies in meV per Cu, by the share of Cu–Cu pairs that are opposed: this order (half at 4.94 Å, half at 6.99 Å and all at 8.57 Å), −4.8; half at 4.94 Å, half at 6.99 Å and none at 8.57 Å, −4.7; half at 4.94 Å, half at 6.99 Å and half at 8.57 Å, −4.6; parallel, 0; all at 4.94 Å, none at 6.99 Å and all at 8.57 Å, +21. With the full k-points, and relaxed only where that promised a gain, this state lies 7.8 meV per Cu below parallel spins. Relaxing this order promised next to no gain, so its structure is the one to which the parallel start relaxed. The list leaves out further states, from +0.1 up.", "Band gap (vdW-DF3-opt2): 0.27 eV, indirect. The least direct gap is 0.32 eV. That is in the zone of the magnetic cell, which is twice as large as the crystal's primitive cell and folds its bands."]}, "run_times": {"this_calculation": ["VASP, vdW-DF3-opt2 single point, 8 runs (14 atoms): from 59 s (36 k-points, light settings) to 5.5 min (144 k-points, spin-polarised) on 16 vCPUs, summing to 20 min.", "VASP, vdW-DF3-opt2 single point, 8 runs (28 atoms, spin-polarised): from 2.7 min (24 k-points, light settings) to 17 min (80 k-points) on 32 vCPUs, summing to 58 min.", "The learned potential PET-OMat, finite-difference Hessian to precondition DFT's relaxation (14 atoms): 10 s on 4 vCPUs (AMD EPYC).", "VASP, vdW-DF3-opt2 relaxation (14 atoms, 75 k-points, spin-polarised, 7 steps): 28 min on 16 vCPUs (AMD EPYC).", "VASP, vdW-DF3-opt2 single point with band energies (28 atoms, 80 k-points, bands at 69 k-points, spin-polarised): 18 min on 32 vCPUs (AMD EPYC).", "Together these used 54 vCPU-hours."]}}